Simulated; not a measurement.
{"formula": "CsHgPuS3", "space_group": "Cmcm", "property": "magnetic ordering temperature, exchange couplings and magnons", "method": {"name": "r²SCAN+rVV10 fit to collinear orders' energies, with a classical Monte Carlo", "program": "The DFT code and UppASD 6.0.2", "known_error": "Our tests had too few crystals with such spins to give its error."}, "notes": ["These values belong to the calculated collinear order, which may well not be the real one, and another order would have others.", "The couplings are from the energies of collinear orders, with the relaxed crystal held. 12 runs were made, in cells of up to 24 atoms. The k-meshes have 32 to 81 points.", "The Curie–Weiss temperature is much rougher than an ordering temperature, and can have the wrong sign where couplings compete.", "With the same couplings, quantum spins S would have mean-field and Curie–Weiss temperatures (S + 1)/S times as large as these classical ones.", "The remaining notes are on the crystal's structure and ground state.", "A partly filled 5f shell has several states in r²SCAN, and a calculation can end in one that is up to 0.1 eV per atom above the lowest, with another gap and another ranking of the magnetic orders.", "r²SCAN puts the filled 5f levels of plutonium too high and the empty ones too low, so the real gap may be much wider than r²SCAN's.", "r²SCAN+rVV10 can choose the wrong magnetic order, or give one to a crystal that really has none."], "caution": "Some of these results are doubtful; see the notes after them.", "values": {"curie_temperature_K": null}, "structure": {"cell": {"a": 4.195, "b": 15.277, "c": 10.82}, "sites": [["Cs", "4c", 0, 0.2627, 0.25], ["Hg", "4c", 0, 0.5524, 0.25], ["Pu", "4a", 0, 0, 0], ["S", "4c", 0, 0.9441, 0.25], ["S", "8f", 0, 0.3795, 0.5432]], "relaxed_in": "r²SCAN+rVV10", "starting_structure": "a calculated one from the Alexandria database"}, "ground_state": {"method": "r²SCAN+rVV10", "program": "dft", "energy_above_hull_meV_per_atom": 0, "magnetic_order": "ferromagnetic", "kind_of_order_is_decided_in_this_method": false}, "notes_on_the_results": {"notes": ["Because of the f moments of Pu, none of the figures below is given as a value.", "They are fitted to E = −Σ J e·e over pairs of unit vectors, so a positive J favours parallel spins. There are 4 couplings, out to 7.9 Å, which take in those of longer bonds. Of the couplings, 1 is too small to tell from none, and taken as none. The model lacks a coupling between spins two steps apart along a row of neighbours, at 8.4 Å, which no order in a merely doubled cell can show. The fit misses the energies by 0.09 meV per spin, where those energies span 20 meV per spin. The spins are Pu 5.0 μB, by the orders' net moments. Spin–orbit coupling is left out, and the functional describes the f moments of Pu badly, so what follows may be far from the truth.", "The chief couplings in meV, each with the first atom's number of such neighbours: Pu–Pu +5.66 (2 at 4.20 Å), +4.09 (2 at 5.41 Å), −0.11 (4 at 6.85 Å).", "All of one atom's couplings add up to: Pu +19.1 meV.", "In the model this order is stable against every small turn, so no spiral, canting or other order lies lower. But the coupling that the model lacks, two steps along a row, can turn such an order into a spiral, and usually lowers the ordering temperature. So a spiral isn't ruled out for the crystal.", "In a classical Monte Carlo (UppASD) it orders at 30 K, against 74 K in mean field. In one direction its order has next to no stiffness, since its layers or chains are hardly coupled or since couplings cancel, and a lone layer or chain of such spins never quite orders. So the Monte Carlo's figure is only an estimate: the temperature at which the order spreads across the finite sample that was simulated, or across one of its layers. Whether and where the real crystal orders would depend on its anisotropy and on quantum fluctuations, which are left out. The Curie–Weiss temperature is +74 K for these classical spins.", "Magnons, by UppASD's linear spin-wave theory without anisotropy: their band is 16 meV wide, and some spins twist almost freely, at least in one direction, so no stiffness is given for the long waves.", "The remaining notes are on the crystal's structure and ground state.", "The ground state's moments on plutonium are the spins alone, without the orbital moments that spin–orbit coupling brings. The real moments on plutonium, and their order, may be quite different, or they may vanish.", "The magnetic order is undecided, since the lowest states are too close to rank with confidence."]}, "run_times": {"this_property": ["r²SCAN+rVV10 single point, 12 runs (spin-polarised): from 36 s (12 atoms, 81 k-points) to 2.6 min (24 atoms, 32 k-points) on 16 vCPUs (Intel Xeon), summing to 18 min.", "UppASD, classical Heisenberg Monte Carlo temperature scan with the model's ground state and spin waves (2 spins and 8 couplings per cell, supercells of some thousands of spins): 20 s on 16 vCPUs (AMD EPYC).", "Together these used 4.9 vCPU-hours."]}}